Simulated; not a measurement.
{"formula": "RbNaMgTe2", "space_group": "I-4m2", "property": "refractive index and optical absorption", "method": {"name": "r²SCAN+rVV10 by independent particles, moved to HSE06's gap, without excitons, local fields, phonons or spin–orbit coupling", "program": "dft", "known_error": "In our tests on 54 crystals with direct gaps over 1.2 eV, it missed the refractive index measured below the gap by 3% on average, while Abbe numbers were about a quarter too high, and absorption near the edge was often only half the measured."}, "notes": ["If p, d or f levels of Te form a band edge, spin–orbit coupling mixes them, which can shrink the spread between polarisations.", "The onsets share the error of HSE06's gap. In our tests on 150 semiconductors to which it gave 1 to 4 eV, HSE06 missed the measured gap by 0.3 eV on average, and was up to about 1 eV too narrow in ionic ones.", "The remaining notes are on the crystal's structure and ground state.", "The gap in r²SCAN+rVV10 is typically 20 to 30% too narrow, by our tests.", "With spin–orbit coupling a gap in r²SCAN+rVV10 is usually too narrow, so it needn't be nearer the real one than the gap without."], "caution": "Some of these results are doubtful; see the notes after them.", "values": {"refractive_index_at_long_wavelengths": 2.2, "electronic_permittivity": 4.82, "refractive_index_at_589_nm": 2.35, "refractive_index_at_589_nm_by_polarisation": {"across c": 2.34, "along c": 2.38}, "birefringence_at_long_wavelengths": 0.021, "birefringence_at_589_nm": 0.041, "abbe_number": 9.2, "onset_of_direct_absorption_at_1_per_μm_eV": 2.84, "onset_above_band_gap_eV": 0.21, "onset_of_direct_absorption_at_10_per_μm_eV": 3.7, "direct_absorption_at_589_nm_per_μm": 0, "efficiency_of_an_ideal_solar_cell_0.5_μm_thick_by_direct_absorption_percent": 6.2}, "structure": {"cell": {"a": 4.733, "c": 15.285}, "sites": [["Rb", "2a", 0, 0, 0], ["Na", "2c", 0, 0.5, 0.25], ["Mg", "2d", 0, 0.5, 0.75], ["Te", "4e", 0, 0, 0.3611]], "relaxed_in": "r²SCAN+rVV10", "starting_structure": "a calculated one from the Alexandria database"}, "ground_state": {"method": "r²SCAN+rVV10", "program": "dft", "energy_above_hull_meV_per_atom": 44, "magnetic_order": "none"}, "notes_on_the_results": {"notes": ["Every transition is moved up by 0.22 eV, which makes the least direct gap 2.75 eV, as in HSE06. The band gap in HSE06 is 2.63 eV, and without phonons nothing is absorbed between the two.", "The transition across r²SCAN+rVV10's least direct gap, at Γ, is allowed: its Kane energy 2|p|²/m is 2.80 eV, as a mean over polarisations (0.00 across c and 8.4 along c). Another strong transition lies only 0.15 eV higher, and isn't counted.", "Some polarisation reaches 1 per μm at 2.76 eV, and at 2.93 eV all of them do, a spread of 0.17 eV. By axis, it is first reached at 2.93 eV across c and 2.76 eV along c.", "Up to 10 eV, the mean ε₂, smoothed by 0.1 eV, has a peak of 9.6 at 4.7 eV.", "Sunlight (AM1.5G) offers 4.7 mA/cm² above the band gap of 2.63 eV, of which a film 500 nm thick on a mirror, with no reflection at its front, absorbs 2.9 by direct transitions. With only the radiative loss of a perfect absorber with that gap, a film's efficiency would be 6.2%.", "Spin–orbit coupling, which is left out, narrows the least direct gap by 0.21 eV, and may move the onsets by as much. The Abbe number would be lower, with the edge so near to blue light."]}, "run_times": {"this_property": ["HSE06 single point with band energies (5 atoms, 75 k-points, bands at 4 k-points): 20 s on 16 vCPUs (Intel Xeon).", "r²SCAN+rVV10 single point with independent-particle optics (5 atoms, 100 k-points, 50-point k-mesh for the optics, 60 bands, k·p interpolation between the k-points): 38 s on 4 vCPUs (Intel Xeon).", "r²SCAN+rVV10 single point with independent-particle optics (5 atoms, 100 k-points, 1 k-point for the optics, 13 empty bands): 23 s on 4 vCPUs (Intel Xeon).", "Together these used 9.4 vCPU-minutes."]}}